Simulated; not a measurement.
{"formula": "La3TlC", "space_group": "Pm-3m", "property": "surface energy and work function", "of": {"face": "(1 0 0)", "terminations": ["LaTl, with La2C at 2.62 Å beneath it as cut", "La2C, with LaTl at 2.62 Å beneath it as cut"]}, "method": {"name": "r²SCAN on a slab", "program": "dft", "known_error": "In our r²SCAN tests, work functions were 0.2 eV too low on average and up to 0.7 (37 faces of 16 crystals), and five elements' mean surface energies within 21% of measurement; compounds' are untested."}, "notes": ["The surface stress is rough: in our test on one face of a metal, it went from 0.8 to 1.9 N/m with the mesh and the thickness.", "The cut breaks 14.5 La–La (3.71 Å), 14.5 La–Tl (3.71 Å) and 3.6 La–C (2.62 Å) bonds per nm², for the two new faces together.", "The slab's two sides differ, so its energy and stress are their means, and any pair of numbers is in the order of the terminations.", "The slab is bare and stoichiometric. A learned potential (PET-OMat) chose its cut and starting positions, from which r²SCAN relaxed it, with its middle held. A reconstruction may have been missed, and no other thickness was tried.", "The values leave out spin–orbit coupling."], "values": {"mean_surface_energy_J_per_m2": 0.74, "work_function_eV": [2.81, 2.8], "mean_tensile_surface_stress_averaged_over_directions_N_per_m": 1.2, "outer_atoms_move_out_from_slab_middle_A": [{"La": -0.05, "Tl": -0.44}, {"La": 0.09, "C": -0.14}]}, "structure": {"cell": {"a": 5.244}, "sites": [["La", "3c", 0, 0.5, 0.5], ["Tl", "1a", 0, 0, 0], ["C", "1b", 0.5, 0.5, 0.5]], "relaxed_in": "r²SCAN", "starting_structure": "a calculated one from the Materials Project", "slab": {"atoms": 15, "thickness_A": 15.7, "surface_cell": {"a": 5.24, "b": 5.24, "gamma": 90.0}}}, "ground_state": {"method": "r²SCAN", "program": "dft", "energy_above_hull_meV_per_atom": 0, "magnetic_order": "none"}, "run_times": {"this_property": ["The learned potential PET-OMat, first guess at the structure, which DFT may not use (5 atoms): 7 s on 4 vCPUs (AMD EPYC).", "The learned potential PET-OMat, screening and relaxations of candidate slabs, 3 runs (at most 112 atoms): from 41 s (1 face) to 3.2 min (7 faces) on 16 vCPUs (AMD EPYC), summing to 4.5 min.", "r²SCAN relaxation in a fixed cell, 4 runs (cell with vacuum): from 20 s (15 atoms, 49 k-points, 5 steps) to 69 s (50 atoms, 15 k-points, 6 steps) on 16 vCPUs (AMD EPYC), summing to 2.7 min.", "r²SCAN single point, 5 runs: from 18 s (15 atoms, 121 k-points, cell with vacuum) to 88 s (50 atoms, 40 k-points, cell with vacuum) on 16 vCPUs (AMD EPYC), summing to 4.2 min.", "r²SCAN single point, 3 runs (5 atoms): from 18 s (1,573 k-points) to 50 s (1,584 k-points) on 4 vCPUs (AMD EPYC), summing to 1.9 min.", "Together these used 3.2 vCPU-hours.", "These runs were for 4 cuts of its faces together."]}}